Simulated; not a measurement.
{"material": "amorphous Si₀.₇Ga₀.₃O₁.₁₃N₀.₄₈ on GaN", "family": "amorphous insulators on GaN and silicon carbide", "design": {"channel": "GaN", "host": "Si", "guest": "Ga", "share": 0.3, "nitrogen": 0.3}, "what": "one periodic stack of amorphous Si₀.₇Ga₀.₃O₁.₁₃N₀.₄₈ and GaN(0001), with two interfaces", "formula": "Ga135H18N147O61Si35", "method": "Quenched from the melt with the learned potential PET-MAD, and partly relaxed in r²SCAN with the channel's inner planes held. The barriers use this stack's line-up, HSE06 edges for the channel, and dielectric-dependent PBE0 edges for the vibrating glass. The channel is two mirrored halves, whose backs are capped with hydrogen and face each other across a gap.", "check_against_measurements": {"summary": "Barriers for holes were compared with 18 photoemission values from three groups, mostly of simple oxides on GaN. A change of insulator within one group's values was 0.63 eV off, against 1.03 eV for predicting no change, but among the metal oxides alone it was hardly better than predicting no change. Barriers for electrons failed the same check (1.6 eV off, no better than no change), and oxynitrides, the interface's own dipole and the other properties are unchecked.", "properties": {"barrier for holes": {"bar": "missed, with an error in a change of 0.63 eV, where 0.5 was allowed and predicting no change gives 1.03", "least_change_taken_as_resolved": "0.65 eV"}}, "failed": {"barrier for electrons": "an error in a change of 1.63 eV, against a bar of 0.50 and 1.60 for predicting no change"}}, "known_limit": "Against 12 measured cases on GaN and SiC, ten of this method's conduction edges were within about 0.8 eV, as often high as low. MgO's was about 3 eV too low, and that of an oxide of Al and Ti 1.5 eV too high. So a change in the barrier for electrons between insulators was no better than predicting none.", "caveats": ["By our own rule, a cell is partly crystallised if its cations' strongest Bragg peak is over half a perfect crystal's. Glassy ones have 0.15 to 0.4 of it, and some lie between.", "The hybrid's gaps of these glasses can miss those of real films by about 2 eV either way. Silica's is 9.9 eV against a measured 8.9 (Afanas'ev and Stesmans, 2000), and MgO's barriers on GaN are 2.3 eV for holes and 0.1 for electrons, against a measured 1.2 and 2.8 (Supardan and colleagues, 2019)."], "against_photoemission": "This very pair wasn't compared. In the check's SiO₂ on GaN, the barrier for holes is within 0.1 eV of the median of 2 series of measurements (whose values span 1.2 eV). Nitrogen moves the valence edge, and this design may miss by another amount.", "quench_ps": 13.8, "partly_crystallised": false, "strongest_bragg_peak_of_the_cations": 0.204, "barriers_ev": {"electrons": 2.618, "holes": 0.223}, "r2scan_gap_at_one_k_point_ev": 0.171, "largest_force_left_ev_angstrom": 0.078, "structure_from_learned_potential": {"lattice_angstrom": [[9.567, 5.524, 0.0], [-9.567, 5.524, 0.0], [0.0, 0.0, 47.073]], "sites_fractional": [["Ga", 0.9878, 0.495, 0.599], ["Ga", 0.1643, 0.8319, 0.5939], ["Ga", 0.9963, 0.9984, 0.5941], ["Ga", 0.1633, 0.3477, 0.5947], ["Ga", 0.3316, 0.6728, 0.5948], ["Ga", 0.3243, 0.1626, 0.5967], ["Ga", 0.4929, 0.4962, 0.5944], ["Ga", 0.6686, 0.8331, 0.5956], ["Ga", 0.5021, 0.0066, 0.5961], ["Ga", 0.6614, 0.3299, 0.5949], ["Ga", 0.8321, 0.6681, 0.5917], ["Ga", 0.8392, 0.1702, 0.5957], ["N", 0.1593, 0.6618, 0.5836], ["N", 0.3343, 0.0013, 0.5821], ["N", 0.1621, 0.1739, 0.5835], ["N", 0.3356, 0.5079, 0.5809], ["N", 0.5021, 0.8391, 0.5836], ["N", 0.4925, 0.329, 0.5831], ["N", 0.6601, 0.6624, 0.5818], ["N", 0.8315, 0.0003, 0.5816], ["N", 0.6691, 0.168, 0.5829], ["N", 0.8253, 0.4981, 0.5816], ["N", 0.9994, 0.835, 0.5803], ["N", 0.9966, 0.3392, 0.5809], ["Ga", 0.1647, 0.6646, 0.5412], ["Ga", 0.334, 0.0005, 0.5407], ["Ga", 0.1663, 0.1682, 0.5411], ["Ga", 0.3336, 0.501, 0.54], ["Ga", 0.5006, 0.8344, 0.541], ["Ga", 0.4989, 0.3326, 0.5408], ["Ga", 0.6653, 0.666, 0.5402], ["Ga", 0.8332, 0.0005, 0.5405], ["Ga", 0.6675, 0.1667, 0.5409], ["Ga", 0.8332, 0.4992, 0.5404], ["Ga", 0.0004, 0.834, 0.5395], ["Ga", 0.9995, 0.3345, 0.5404], ["N", 0.0, 0.5, 0.5273], ["N", 0.1667, 0.8333, 0.5273], ["N", 0.0, 0.0, 0.5273], ["N", 0.1667, 0.3333, 0.5273], ["N", 0.3333, 0.6667, 0.5273], ["N", 0.3333, 0.1667, 0.5273], ["N", 0.5, 0.5, 0.5273], ["N", 0.6667, 0.8333, 0.5273], ["N", 0.5, 0.0, 0.5273], ["N", 0.6667, 0.3333, 0.5273], ["N", 0.8333, 0.6667, 0.5273], ["N", 0.8333, 0.1667, 0.5273], ["Ga", 0.0, 0.5, 0.4857], ["Ga", 0.1667, 0.8333, 0.4857], ["Ga", 0.0, 0.0, 0.4857], ["Ga", 0.1667, 0.3333, 0.4857], ["Ga", 0.3333, 0.6667, 0.4857], ["Ga", 0.3333, 0.1667, 0.4857], ["Ga", 0.5, 0.5, 0.4857], ["Ga", 0.6667, 0.8333, 0.4857], ["Ga", 0.5, 0.0, 0.4857], ["Ga", 0.6667, 0.3333, 0.4857], ["Ga", 0.8333, 0.6667, 0.4857], ["Ga", 0.8333, 0.1667, 0.4857], ["N", 0.1667, 0.6667, 0.4721], ["N", 0.3333, 1.0, 0.4721], ["N", 0.1667, 0.1667, 0.4721], ["N", 0.3333, 0.5, 0.4721], ["N", 0.5, 0.8333, 0.4721], ["N", 0.5, 0.3333, 0.4721], ["N", 0.6667, 0.6667, 0.4721], ["N", 0.8333, 1.0, 0.4721], ["N", 0.6667, 0.1667, 0.4721], ["N", 0.8333, 0.5, 0.4721], ["N", 0.0, 0.8333, 0.4721], ["N", 1.0, 0.3333, 0.4721], ["Ga", 0.1667, 0.6667, 0.4305], ["Ga", 0.3333, 1.0, 0.4305], ["Ga", 0.1667, 0.1667, 0.4305], ["Ga", 0.3333, 0.5, 0.4305], ["Ga", 0.5, 0.8333, 0.4305], ["Ga", 0.5, 0.3333, 0.4305], ["Ga", 0.6667, 0.6667, 0.4305], ["Ga", 0.8333, 1.0, 0.4305], ["Ga", 0.6667, 0.1667, 0.4305], ["Ga", 0.8333, 0.5, 0.4305], ["Ga", 0.0, 0.8333, 0.4305], ["Ga", 1.0, 0.3333, 0.4305], ["N", 0.0, 0.5, 0.4169], ["N", 0.1667, 0.8333, 0.4169], ["N", 0.0, 0.0, 0.4169], ["N", 0.1667, 0.3333, 0.4169], ["N", 0.3333, 0.6667, 0.4169], ["N", 0.3333, 0.1667, 0.4169], ["N", 0.5, 0.5, 0.4169], ["N", 0.6667, 0.8333, 0.4169], ["N", 0.5, 0.0, 0.4169], ["N", 0.6667, 0.3333, 0.4169], ["N", 0.8333, 0.6667, 0.4169], ["N", 0.8333, 0.1667, 0.4169], ["Ga", 0.0, 0.5, 0.3753], ["Ga", 0.1667, 0.8333, 0.3753], ["Ga", 0.0, 0.0, 0.3753], ["Ga", 0.1667, 0.3333, 0.3753], ["Ga", 0.3333, 0.6667, 0.3753], ["Ga", 0.3333, 0.1667, 0.3753], ["Ga", 0.5, 0.5, 0.3753], ["Ga", 0.6667, 0.8333, 0.3753], ["Ga", 0.5, 0.0, 0.3753], ["Ga", 0.6667, 0.3333, 0.3753], ["Ga", 0.8333, 0.6667, 0.3753], ["Ga", 0.8333, 0.1667, 0.3753], ["N", 0.1667, 0.6667, 0.3617], ["N", 0.3333, 1.0, 0.3617], ["N", 0.1667, 0.1667, 0.3617], ["N", 0.3333, 0.5, 0.3617], ["N", 0.5, 0.8333, 0.3617], ["N", 0.5, 0.3333, 0.3617], ["N", 0.6667, 0.6667, 0.3617], ["N", 0.8333, 1.0, 0.3617], ["N", 0.6667, 0.1667, 0.3617], ["N", 0.8333, 0.5, 0.3617], ["N", 0.0, 0.8333, 0.3617], ["N", 1.0, 0.3333, 0.3617], ["H", 0.3333, 1.0, 0.3401], ["H", 0.1667, 0.1667, 0.3401], ["H", 0.3333, 0.5, 0.3401], ["H", 0.5, 0.8333, 0.3401], ["H", 0.6667, 0.6667, 0.3401], ["H", 0.6667, 0.1667, 0.3401], ["H", 0.8333, 0.5, 0.3401], ["H", 0.0, 0.8333, 0.3401], ["H", 1.0, 0.3333, 0.3401], ["Ga", 0.0096, 0.4972, 0.9971], ["Ga", 0.1557, 0.823, 0.9972], ["Ga", 0.0072, 0.0011, 0.0001], ["Ga", 0.1696, 0.3309, 0.0034], ["Ga", 0.3395, 0.6649, 0.9987], ["Ga", 0.3371, 0.1677, 0.9989], ["Ga", 0.5007, 0.4946, 0.9975], ["Ga", 0.6741, 0.8303, 0.0044], ["Ga", 0.5023, 0.0013, 0.0054], ["Ga", 0.6653, 0.3335, 0.9989], ["Ga", 0.8351, 0.6713, 0.0], ["Ga", 0.8383, 0.1749, 0.9999], ["N", 0.1732, 0.6665, 0.0122], ["N", 0.3295, 0.9933, 0.0111], ["N", 0.1711, 0.1654, 0.0152], ["N", 0.3379, 0.4995, 0.0132], ["N", 0.5062, 0.835, 0.0131], ["N", 0.5016, 0.3321, 0.0145], ["N", 0.6621, 0.6601, 0.0143], ["N", 0.8372, 0.0043, 0.0117], ["N", 0.668, 0.167, 0.0143], ["N", 0.8397, 0.5012, 0.0105], ["N", 0.0019, 0.8338, 0.0153], ["N", 0.0046, 0.3355, 0.0146], ["Ga", 0.1672, 0.6668, 0.0541], ["Ga", 0.3303, 0.999, 0.0547], ["Ga", 0.1675, 0.1662, 0.0558], ["Ga", 0.3351, 0.5002, 0.0549], ["Ga", 0.4997, 0.8322, 0.056], ["Ga", 0.5, 0.3333, 0.055], ["Ga", 0.6656, 0.6638, 0.0557], ["Ga", 0.8355, 0.0019, 0.0551], ["Ga", 0.6678, 0.1683, 0.0558], ["Ga", 0.8349, 0.5003, 0.0538], ["Ga", 0.0006, 0.8335, 0.0555], ["Ga", 0.001, 0.3348, 0.0556], ["N", 0.0, 0.5, 0.0688], ["N", 0.1667, 0.8333, 0.0688], ["N", 0.0, 0.0, 0.0688], ["N", 0.1667, 0.3333, 0.0688], ["N", 0.3333, 0.6667, 0.0688], ["N", 0.3333, 0.1667, 0.0688], ["N", 0.5, 0.5, 0.0688], ["N", 0.6667, 0.8333, 0.0688], ["N", 0.5, 0.0, 0.0688], ["N", 0.6667, 0.3333, 0.0688], ["N", 0.8333, 0.6667, 0.0688], ["N", 0.8333, 0.1667, 0.0688], ["Ga", 0.0, 0.5, 0.1103], ["Ga", 0.1667, 0.8333, 0.1103], ["Ga", 0.0, 0.0, 0.1103], ["Ga", 0.1667, 0.3333, 0.1103], ["Ga", 0.3333, 0.6667, 0.1103], ["Ga", 0.3333, 0.1667, 0.1103], ["Ga", 0.5, 0.5, 0.1103], ["Ga", 0.6667, 0.8333, 0.1103], ["Ga", 0.5, 0.0, 0.1103], ["Ga", 0.6667, 0.3333, 0.1103], ["Ga", 0.8333, 0.6667, 0.1103], ["Ga", 0.8333, 0.1667, 0.1103], ["N", 0.1667, 0.6667, 0.1239], ["N", 0.3333, 1.0, 0.1239], ["N", 0.1667, 0.1667, 0.1239], ["N", 0.3333, 0.5, 0.1239], ["N", 0.5, 0.8333, 0.1239], ["N", 0.5, 0.3333, 0.1239], ["N", 0.6667, 0.6667, 0.1239], ["N", 0.8333, 1.0, 0.1239], ["N", 0.6667, 0.1667, 0.1239], ["N", 0.8333, 0.5, 0.1239], ["N", 0.0, 0.8333, 0.1239], ["N", 1.0, 0.3333, 0.1239], ["Ga", 0.1667, 0.6667, 0.1655], ["Ga", 0.3333, 1.0, 0.1655], ["Ga", 0.1667, 0.1667, 0.1655], ["Ga", 0.3333, 0.5, 0.1655], ["Ga", 0.5, 0.8333, 0.1655], ["Ga", 0.5, 0.3333, 0.1655], ["Ga", 0.6667, 0.6667, 0.1655], ["Ga", 0.8333, 1.0, 0.1655], ["Ga", 0.6667, 0.1667, 0.1655], ["Ga", 0.8333, 0.5, 0.1655], ["Ga", 0.0, 0.8333, 0.1655], ["Ga", 1.0, 0.3333, 0.1655], ["N", 0.0, 0.5, 0.1791], ["N", 0.1667, 0.8333, 0.1791], ["N", 0.0, 0.0, 0.1791], ["N", 0.1667, 0.3333, 0.1791], ["N", 0.3333, 0.6667, 0.1791], ["N", 0.3333, 0.1667, 0.1791], ["N", 0.5, 0.5, 0.1791], ["N", 0.6667, 0.8333, 0.1791], ["N", 0.5, 0.0, 0.1791], ["N", 0.6667, 0.3333, 0.1791], ["N", 0.8333, 0.6667, 0.1791], ["N", 0.8333, 0.1667, 0.1791], ["Ga", 0.0, 0.5, 0.2207], ["Ga", 0.1667, 0.8333, 0.2207], ["Ga", 0.0, 0.0, 0.2207], ["Ga", 0.1667, 0.3333, 0.2207], ["Ga", 0.3333, 0.6667, 0.2207], ["Ga", 0.3333, 0.1667, 0.2207], ["Ga", 0.5, 0.5, 0.2207], ["Ga", 0.6667, 0.8333, 0.2207], ["Ga", 0.5, 0.0, 0.2207], ["Ga", 0.6667, 0.3333, 0.2207], ["Ga", 0.8333, 0.6667, 0.2207], ["Ga", 0.8333, 0.1667, 0.2207], ["N", 0.1667, 0.6667, 0.2343], ["N", 0.3333, 1.0, 0.2343], ["N", 0.1667, 0.1667, 0.2343], ["N", 0.3333, 0.5, 0.2343], ["N", 0.5, 0.8333, 0.2343], ["N", 0.5, 0.3333, 0.2343], ["N", 0.6667, 0.6667, 0.2343], ["N", 0.8333, 1.0, 0.2343], ["N", 0.6667, 0.1667, 0.2343], ["N", 0.8333, 0.5, 0.2343], ["N", 0.0, 0.8333, 0.2343], ["N", 1.0, 0.3333, 0.2343], ["H", 0.3333, 1.0, 0.256], ["H", 0.1667, 0.1667, 0.256], ["H", 0.3333, 0.5, 0.256], ["H", 0.5, 0.8333, 0.256], ["H", 0.6667, 0.6667, 0.256], ["H", 0.6667, 0.1667, 0.256], ["H", 0.8333, 0.5, 0.256], ["H", 0.0, 0.8333, 0.256], ["H", 1.0, 0.3333, 0.256], ["O", 0.8507, 0.2557, 0.965], ["Si", 0.4151, 0.1983, 0.7067], ["O", 0.3741, 0.5335, 0.6778], ["Si", 0.7483, 0.6229, 0.6964], ["N", 0.9126, 0.4634, 0.7448], ["Ga", 0.0866, 0.2157, 0.8848], ["O", 0.9993, 0.3751, 0.6843], ["Si", 0.5668, 0.2862, 0.7639], ["O", 0.7765, 0.3044, 0.9143], ["O", 0.7897, 0.9545, 0.9266], ["O", 0.1515, 0.2647, 0.6667], ["Ga", 0.3377, 0.0541, 0.8107], ["Si", 0.5771, 0.347, 0.8807], ["N", 0.2907, 0.0488, 0.7229], ["Si", 0.4595, 0.4478, 0.6704], ["Si", 0.1004, 0.6532, 0.939], ["Ga", 0.4069, 0.7603, 0.8424], ["O", 0.2524, 0.626, 0.8612], ["N", 0.0487, 0.0099, 0.9607], ["Si", 0.6141, 0.5787, 0.7585], ["O", 0.4553, 0.9317, 0.7613], ["N", 0.225, 0.3486, 0.8613], ["Si", 0.5862, 0.1776, 0.6573], ["O", 0.474, 0.1385, 0.682], ["Si", 0.2143, 0.8965, 0.7029], ["Si", 0.088, 0.0291, 0.8087], ["N", 0.9048, 0.4528, 0.6359], ["Si", 0.1516, 0.9709, 0.6456], ["Ga", 0.0644, 0.6409, 0.7454], ["O", 0.9307, 0.257, 0.773], ["O", 0.1958, 0.4186, 0.7746], ["O", 0.2178, 0.6937, 0.7647], ["Ga", 0.8367, 0.3907, 0.7091], ["N", 0.1002, 0.1918, 0.8083], ["N", 0.6317, 0.5229, 0.6711], ["Si", 0.3469, 0.8076, 0.7837], ["N", 0.0703, 0.7611, 0.9599], ["N", 0.8866, 0.1901, 0.6343], ["O", 0.4647, 0.6135, 0.8611], ["O", 0.0222, 0.3375, 0.9039], ["Ga", 0.1589, 0.4056, 0.9339], ["O", 0.3778, 0.4036, 0.8119], ["Si", 0.0752, 0.2823, 0.6944], ["O", 0.9545, 0.0399, 0.8799], ["O", 0.0298, 0.9964, 0.7379], ["N", 0.2341, 0.1059, 0.8331], ["O", 0.1325, 0.9508, 0.6799], ["Si", 0.0612, 0.3047, 0.7944], ["Si", 0.883, 0.3343, 0.8327], ["Ga", 0.3838, 0.5564, 0.7914], ["O", 0.1872, 0.0221, 0.7803], ["O", 0.1728, 0.3703, 0.7205], ["Si", 0.8402, 0.3376, 0.7713], ["O", 0.8962, 0.4092, 0.8634], ["Ga", 0.9484, 0.9493, 0.7046], ["O", 0.1594, 0.8412, 0.6325], ["Si", 0.9226, 0.4059, 0.8978], ["O", 0.2599, 0.7418, 0.9276], ["Ga", 0.5783, 0.4494, 0.8159], ["O", 0.3826, 0.3048, 0.6885], ["O", 0.7216, 0.8754, 0.8243], ["Si", 0.278, 0.3926, 0.7471], ["O", 0.1778, 0.4514, 0.6285], ["O", 0.615, 0.3045, 0.6352], ["O", 0.6235, 0.0565, 0.9437], ["O", 0.0905, 0.5191, 0.9582], ["Si", 0.3222, 0.5354, 0.6455], ["O", 0.4982, 0.3173, 0.9111], ["O", 0.7066, 0.8213, 0.6331], ["O", 0.5204, 0.0312, 0.6377], ["N", 0.4392, 0.5292, 0.7536], ["Ga", 0.8686, 0.6406, 0.903], ["O", 0.5263, 0.2952, 0.7302], ["N", 0.4106, 0.7217, 0.8032], ["O", 0.1758, 0.2197, 0.9177], ["Ga", 0.984, 0.1182, 0.6521], ["O", 0.6854, 0.0237, 0.7885], ["Si", 0.858, 0.9083, 0.9], ["O", 0.2661, 0.2417, 0.7492], ["Si", 0.9742, 0.8403, 0.9498], ["O", 0.0882, 0.7713, 0.72], ["Si", 0.3744, 0.6893, 0.9293], ["O", 0.1525, 0.2954, 0.9643], ["Si", 0.7196, 0.2305, 0.9453], ["Si", 0.1898, 0.072, 0.748], ["Ga", 0.4453, 0.8612, 0.6632], ["Ga", 0.7346, 0.058, 0.6962], ["O", 0.5089, 0.3665, 0.8519], ["Si", 0.6396, 0.0991, 0.8635], ["Si", 0.7774, 0.7788, 0.8081], ["O", 0.8243, 0.7524, 0.9667], ["O", 0.6938, 0.7237, 0.7765], ["Si", 0.6841, 0.997, 0.8219], ["N", 0.9899, 0.9625, 0.6361], ["N", 0.833, 0.791, 0.6836], ["O", 0.6972, 0.6128, 0.7281], ["O", 0.8403, 0.6777, 0.632], ["N", 0.9493, 0.8768, 0.8064], ["N", 0.7054, 0.6275, 0.8273], ["N", 0.9303, 0.1059, 0.6931], ["Si", 0.4966, 0.3242, 0.9464], ["O", 0.2979, 0.8778, 0.808], ["O", 0.7295, 0.7936, 0.8825], ["Si", 0.1789, 0.1666, 0.9493], ["O", 0.7066, 0.5175, 0.8846], ["O", 0.694, 0.0157, 0.7328], ["O", 0.5229, 0.4727, 0.9593], ["O", 0.4226, 0.4632, 0.6343], ["N", 0.7762, 0.1605, 0.8388], ["O", 0.041, 0.3865, 0.821], ["Si", 0.3052, 0.5221, 0.8744], ["Si", 0.8942, 0.319, 0.6547], ["N", 0.5381, 0.9544, 0.843], ["N", 0.3084, 0.5337, 0.9114], ["Si", 0.2511, 0.2722, 0.8315], ["O", 0.4671, 0.1853, 0.7882], ["O", 0.6099, 0.9077, 0.6771], ["N", 0.6802, 0.2234, 0.7574], ["O", 0.849, 0.5484, 0.6911], ["O", 0.5151, 0.8134, 0.9155], ["N", 0.3376, 0.1932, 0.9589], ["N", 0.7427, 0.2382, 0.6776], ["O", 0.5959, 0.2149, 0.8713], ["O", 0.2768, 0.1185, 0.6344], ["O", 0.3068, 0.8477, 0.6855], ["Si", 0.6507, 0.9637, 0.9201], ["Ga", 0.7769, 0.5012, 0.651], ["O", 0.6852, 0.0528, 0.8916], ["Si", 0.6229, 0.0432, 0.7595], ["N", 0.6271, 0.2977, 0.9598], ["Si", 0.8307, 0.8088, 0.6474], ["O", 0.3763, 0.7001, 0.6367], ["O", 0.8268, 0.3836, 0.8043], ["N", 0.6244, 0.4485, 0.7764], ["Ga", 0.6417, 0.6387, 0.8623], ["N", 0.9836, 0.5703, 0.9114], ["N", 0.9394, 0.8227, 0.914], ["O", 0.4007, 0.6708, 0.9624]]}, "structure_after_r2scan": {"lattice_angstrom": [[9.567, 5.524, 0.0], [-9.567, 5.524, 0.0], [0.0, 0.0, 47.073]], "sites_fractional": [["Ga", 0.9868, 0.4934, 0.6004], ["Ga", 0.1638, 0.8318, 0.5945], ["Ga", 0.9954, 0.9974, 0.5949], ["Ga", 0.1624, 0.3468, 0.5951], ["Ga", 0.3311, 0.6726, 0.5953], ["Ga", 0.3242, 0.1624, 0.597], ["Ga", 0.4925, 0.496, 0.5949], ["Ga", 0.6685, 0.8331, 0.5964], ["Ga", 0.5018, 0.0064, 0.5969], ["Ga", 0.6619, 0.33, 0.5961], ["Ga", 0.8317, 0.6671, 0.5928], ["Ga", 0.8382, 0.1702, 0.597], ["N", 0.159, 0.6616, 0.5839], ["N", 0.3342, 0.0008, 0.5823], ["N", 0.1615, 0.1732, 0.5836], ["N", 0.3353, 0.5078, 0.5811], ["N", 0.502, 0.8389, 0.5839], ["N", 0.4929, 0.3292, 0.5834], ["N", 0.66, 0.6623, 0.5821], ["N", 0.8314, 0.0005, 0.5821], ["N", 0.6683, 0.168, 0.5831], ["N", 0.8254, 0.4978, 0.582], ["N", 0.9986, 0.8342, 0.5806], ["N", 0.9958, 0.3388, 0.5813], ["Ga", 0.1643, 0.6645, 0.5416], ["Ga", 0.3342, 0.0004, 0.541], ["Ga", 0.166, 0.1681, 0.5414], ["Ga", 0.3336, 0.501, 0.5402], ["Ga", 0.5008, 0.8346, 0.5414], ["Ga", 0.4992, 0.3326, 0.5412], ["Ga", 0.6654, 0.666, 0.5406], ["Ga", 0.8333, 0.0007, 0.5409], ["Ga", 0.6675, 0.1668, 0.5413], ["Ga", 0.8331, 0.4991, 0.5409], ["Ga", 0.0002, 0.8339, 0.5399], ["Ga", 0.9991, 0.3345, 0.5409], ["N", 0.0, 0.5, 0.5273], ["N", 0.1667, 0.8333, 0.5273], ["N", 0.0, 0.0, 0.5273], ["N", 0.1667, 0.3333, 0.5273], ["N", 0.3333, 0.6667, 0.5273], ["N", 0.3333, 0.1667, 0.5273], ["N", 0.5, 0.5, 0.5273], ["N", 0.6667, 0.8333, 0.5273], ["N", 0.5, 0.0, 0.5273], ["N", 0.6667, 0.3333, 0.5273], ["N", 0.8333, 0.6667, 0.5273], ["N", 0.8333, 0.1667, 0.5273], ["Ga", 0.0, 0.5, 0.4857], ["Ga", 0.1667, 0.8333, 0.4857], ["Ga", 0.0, 0.0, 0.4857], ["Ga", 0.1667, 0.3333, 0.4857], ["Ga", 0.3333, 0.6667, 0.4857], ["Ga", 0.3333, 0.1667, 0.4857], ["Ga", 0.5, 0.5, 0.4857], ["Ga", 0.6667, 0.8333, 0.4857], ["Ga", 0.5, 0.0, 0.4857], ["Ga", 0.6667, 0.3333, 0.4857], ["Ga", 0.8333, 0.6667, 0.4857], ["Ga", 0.8333, 0.1667, 0.4857], ["N", 0.1667, 0.6667, 0.4721], ["N", 0.3333, 1.0, 0.4721], ["N", 0.1667, 0.1667, 0.4721], ["N", 0.3333, 0.5, 0.4721], ["N", 0.5, 0.8333, 0.4721], ["N", 0.5, 0.3333, 0.4721], ["N", 0.6667, 0.6667, 0.4721], ["N", 0.8333, 1.0, 0.4721], ["N", 0.6667, 0.1667, 0.4721], ["N", 0.8333, 0.5, 0.4721], ["N", 0.0, 0.8333, 0.4721], ["N", 1.0, 0.3333, 0.4721], ["Ga", 0.1667, 0.6667, 0.4305], ["Ga", 0.3333, 1.0, 0.4305], ["Ga", 0.1667, 0.1667, 0.4305], ["Ga", 0.3333, 0.5, 0.4305], ["Ga", 0.5, 0.8333, 0.4305], ["Ga", 0.5, 0.3333, 0.4305], ["Ga", 0.6667, 0.6667, 0.4305], ["Ga", 0.8333, 1.0, 0.4305], ["Ga", 0.6667, 0.1667, 0.4305], ["Ga", 0.8333, 0.5, 0.4305], ["Ga", 0.0, 0.8333, 0.4305], ["Ga", 1.0, 0.3333, 0.4305], ["N", 0.0, 0.5, 0.4169], ["N", 0.1667, 0.8333, 0.4169], ["N", 0.0, 0.0, 0.4169], ["N", 0.1667, 0.3333, 0.4169], ["N", 0.3333, 0.6667, 0.4169], ["N", 0.3333, 0.1667, 0.4169], ["N", 0.5, 0.5, 0.4169], ["N", 0.6667, 0.8333, 0.4169], ["N", 0.5, 0.0, 0.4169], ["N", 0.6667, 0.3333, 0.4169], ["N", 0.8333, 0.6667, 0.4169], ["N", 0.8333, 0.1667, 0.4169], ["Ga", 0.0, 0.5, 0.3753], ["Ga", 0.1667, 0.8333, 0.3753], ["Ga", 0.0, 0.0, 0.3753], ["Ga", 0.1667, 0.3333, 0.3753], ["Ga", 0.3333, 0.6667, 0.3753], ["Ga", 0.3333, 0.1667, 0.3753], ["Ga", 0.5, 0.5, 0.3753], ["Ga", 0.6667, 0.8333, 0.3753], ["Ga", 0.5, 0.0, 0.3753], ["Ga", 0.6667, 0.3333, 0.3753], ["Ga", 0.8333, 0.6667, 0.3753], ["Ga", 0.8333, 0.1667, 0.3753], ["N", 0.1667, 0.6667, 0.3617], ["N", 0.3333, 1.0, 0.3617], ["N", 0.1667, 0.1667, 0.3617], ["N", 0.3333, 0.5, 0.3617], ["N", 0.5, 0.8333, 0.3617], ["N", 0.5, 0.3333, 0.3617], ["N", 0.6667, 0.6667, 0.3617], ["N", 0.8333, 1.0, 0.3617], ["N", 0.6667, 0.1667, 0.3617], ["N", 0.8333, 0.5, 0.3617], ["N", 0.0, 0.8333, 0.3617], ["N", 1.0, 0.3333, 0.3617], ["H", 0.3333, 1.0, 0.3401], ["H", 0.1667, 0.1667, 0.3401], ["H", 0.3333, 0.5, 0.3401], ["H", 0.5, 0.8333, 0.3401], ["H", 0.6667, 0.6667, 0.3401], ["H", 0.6667, 0.1667, 0.3401], ["H", 0.8333, 0.5, 0.3401], ["H", 0.0, 0.8333, 0.3401], ["H", 1.0, 0.3333, 0.3401], ["Ga", 0.0086, 0.494, 0.9963], ["Ga", 0.1557, 0.8208, 0.9973], ["Ga", 0.008, 0.0001, 0.0001], ["Ga", 0.1698, 0.3297, 0.0033], ["Ga", 0.3383, 0.6623, 0.9991], ["Ga", 0.3376, 0.1675, 0.9988], ["Ga", 0.5009, 0.4943, 0.9974], ["Ga", 0.6729, 0.8292, 0.0033], ["Ga", 0.5034, 0.0011, 0.0045], ["Ga", 0.6649, 0.3322, 0.9988], ["Ga", 0.8355, 0.6707, 0.9997], ["Ga", 0.8389, 0.1749, 0.0003], ["N", 0.1723, 0.6642, 0.0125], ["N", 0.3303, 0.9928, 0.0112], ["N", 0.1715, 0.1645, 0.0153], ["N", 0.3382, 0.4976, 0.0136], ["N", 0.506, 0.8344, 0.0132], ["N", 0.5019, 0.3315, 0.0146], ["N", 0.6629, 0.6604, 0.0141], ["N", 0.8369, 0.0029, 0.0117], ["N", 0.6682, 0.1664, 0.0145], ["N", 0.84, 0.5006, 0.0104], ["N", 0.0023, 0.833, 0.0154], ["N", 0.0059, 0.335, 0.015], ["Ga", 0.1669, 0.6663, 0.054], ["Ga", 0.3305, 0.9989, 0.0543], ["Ga", 0.1676, 0.1662, 0.0556], ["Ga", 0.3349, 0.4997, 0.0548], ["Ga", 0.4999, 0.8325, 0.0556], ["Ga", 0.5, 0.3333, 0.0549], ["Ga", 0.6656, 0.6639, 0.0554], ["Ga", 0.8351, 0.0016, 0.0548], ["Ga", 0.6675, 0.1681, 0.0557], ["Ga", 0.8351, 0.5003, 0.0534], ["Ga", 0.0006, 0.8333, 0.0554], ["Ga", 0.0013, 0.3351, 0.0555], ["N", 0.0, 0.5, 0.0688], ["N", 0.1667, 0.8333, 0.0688], ["N", 0.0, 0.0, 0.0688], ["N", 0.1667, 0.3333, 0.0688], ["N", 0.3333, 0.6667, 0.0688], ["N", 0.3333, 0.1667, 0.0688], ["N", 0.5, 0.5, 0.0688], ["N", 0.6667, 0.8333, 0.0688], ["N", 0.5, 0.0, 0.0688], ["N", 0.6667, 0.3333, 0.0688], ["N", 0.8333, 0.6667, 0.0688], ["N", 0.8333, 0.1667, 0.0688], ["Ga", 0.0, 0.5, 0.1103], ["Ga", 0.1667, 0.8333, 0.1103], ["Ga", 0.0, 0.0, 0.1103], ["Ga", 0.1667, 0.3333, 0.1103], ["Ga", 0.3333, 0.6667, 0.1103], ["Ga", 0.3333, 0.1667, 0.1103], ["Ga", 0.5, 0.5, 0.1103], ["Ga", 0.6667, 0.8333, 0.1103], ["Ga", 0.5, 0.0, 0.1103], ["Ga", 0.6667, 0.3333, 0.1103], ["Ga", 0.8333, 0.6667, 0.1103], ["Ga", 0.8333, 0.1667, 0.1103], ["N", 0.1667, 0.6667, 0.1239], ["N", 0.3333, 1.0, 0.1239], ["N", 0.1667, 0.1667, 0.1239], ["N", 0.3333, 0.5, 0.1239], ["N", 0.5, 0.8333, 0.1239], ["N", 0.5, 0.3333, 0.1239], ["N", 0.6667, 0.6667, 0.1239], ["N", 0.8333, 1.0, 0.1239], ["N", 0.6667, 0.1667, 0.1239], ["N", 0.8333, 0.5, 0.1239], ["N", 0.0, 0.8333, 0.1239], ["N", 1.0, 0.3333, 0.1239], ["Ga", 0.1667, 0.6667, 0.1655], ["Ga", 0.3333, 1.0, 0.1655], ["Ga", 0.1667, 0.1667, 0.1655], ["Ga", 0.3333, 0.5, 0.1655], ["Ga", 0.5, 0.8333, 0.1655], ["Ga", 0.5, 0.3333, 0.1655], ["Ga", 0.6667, 0.6667, 0.1655], ["Ga", 0.8333, 1.0, 0.1655], ["Ga", 0.6667, 0.1667, 0.1655], ["Ga", 0.8333, 0.5, 0.1655], ["Ga", 0.0, 0.8333, 0.1655], ["Ga", 1.0, 0.3333, 0.1655], ["N", 0.0, 0.5, 0.1791], ["N", 0.1667, 0.8333, 0.1791], ["N", 0.0, 0.0, 0.1791], ["N", 0.1667, 0.3333, 0.1791], ["N", 0.3333, 0.6667, 0.1791], ["N", 0.3333, 0.1667, 0.1791], ["N", 0.5, 0.5, 0.1791], ["N", 0.6667, 0.8333, 0.1791], ["N", 0.5, 0.0, 0.1791], ["N", 0.6667, 0.3333, 0.1791], ["N", 0.8333, 0.6667, 0.1791], ["N", 0.8333, 0.1667, 0.1791], ["Ga", 0.0, 0.5, 0.2207], ["Ga", 0.1667, 0.8333, 0.2207], ["Ga", 0.0, 0.0, 0.2207], ["Ga", 0.1667, 0.3333, 0.2207], ["Ga", 0.3333, 0.6667, 0.2207], ["Ga", 0.3333, 0.1667, 0.2207], ["Ga", 0.5, 0.5, 0.2207], ["Ga", 0.6667, 0.8333, 0.2207], ["Ga", 0.5, 0.0, 0.2207], ["Ga", 0.6667, 0.3333, 0.2207], ["Ga", 0.8333, 0.6667, 0.2207], ["Ga", 0.8333, 0.1667, 0.2207], ["N", 0.1667, 0.6667, 0.2343], ["N", 0.3333, 1.0, 0.2343], ["N", 0.1667, 0.1667, 0.2343], ["N", 0.3333, 0.5, 0.2343], ["N", 0.5, 0.8333, 0.2343], ["N", 0.5, 0.3333, 0.2343], ["N", 0.6667, 0.6667, 0.2343], ["N", 0.8333, 1.0, 0.2343], ["N", 0.6667, 0.1667, 0.2343], ["N", 0.8333, 0.5, 0.2343], ["N", 0.0, 0.8333, 0.2343], ["N", 1.0, 0.3333, 0.2343], ["H", 0.3333, 1.0, 0.256], ["H", 0.1667, 0.1667, 0.256], ["H", 0.3333, 0.5, 0.256], ["H", 0.5, 0.8333, 0.256], ["H", 0.6667, 0.6667, 0.256], ["H", 0.6667, 0.1667, 0.256], ["H", 0.8333, 0.5, 0.256], ["H", 0.0, 0.8333, 0.256], ["H", 1.0, 0.3333, 0.256], ["O", 0.8544, 0.2641, 0.9665], ["Si", 0.4151, 0.199, 0.7068], ["O", 0.3687, 0.5316, 0.6782], ["Si", 0.7457, 0.6225, 0.6974], ["N", 0.9102, 0.4666, 0.7463], ["Ga", 0.0905, 0.2164, 0.884], ["O", 0.0093, 0.3739, 0.683], ["Si", 0.5682, 0.2882, 0.764], ["O", 0.781, 0.3044, 0.9152], ["O", 0.8025, 0.9637, 0.9266], ["O", 0.1537, 0.2568, 0.6666], ["Ga", 0.3387, 0.0542, 0.8103], ["Si", 0.5802, 0.3504, 0.8808], ["N", 0.2933, 0.0505, 0.7235], ["Si", 0.458, 0.4498, 0.6708], ["Si", 0.1056, 0.6529, 0.9392], ["Ga", 0.4028, 0.7625, 0.8418], ["O", 0.2546, 0.6274, 0.862], ["N", 0.0522, 0.0087, 0.9611], ["Si", 0.612, 0.581, 0.759], ["O", 0.4586, 0.9321, 0.7606], ["N", 0.2308, 0.3516, 0.8616], ["Si", 0.5875, 0.1752, 0.658], ["O", 0.4707, 0.138, 0.6817], ["Si", 0.2143, 0.8977, 0.7033], ["Si", 0.0896, 0.0335, 0.8093], ["N", 0.9031, 0.4524, 0.6372], ["Si", 0.1517, 0.9714, 0.6459], ["Ga", 0.0645, 0.6386, 0.7442], ["O", 0.932, 0.2583, 0.7737], ["O", 0.1958, 0.419, 0.7747], ["O", 0.2212, 0.6961, 0.7627], ["Ga", 0.784, 0.3657, 0.7165], ["N", 0.1047, 0.1971, 0.8091], ["N", 0.6296, 0.5294, 0.6713], ["Si", 0.3468, 0.8076, 0.7828], ["N", 0.0729, 0.7597, 0.9601], ["N", 0.8825, 0.1893, 0.6355], ["O", 0.4691, 0.6165, 0.8618], ["O", 0.0233, 0.3355, 0.9039], ["Ga", 0.1616, 0.401, 0.9331], ["O", 0.3825, 0.4097, 0.8123], ["Si", 0.0778, 0.28, 0.694], ["O", 0.9592, 0.0404, 0.8793], ["O", 0.033, 0.0024, 0.7385], ["N", 0.2398, 0.1104, 0.833], ["O", 0.1362, 0.9547, 0.6802], ["Si", 0.0627, 0.3071, 0.7951], ["Si", 0.8813, 0.3322, 0.8335], ["Ga", 0.3839, 0.5579, 0.7913], ["O", 0.1885, 0.0234, 0.7808], ["O", 0.173, 0.3632, 0.7207], ["Si", 0.8444, 0.3411, 0.7724], ["O", 0.8957, 0.4099, 0.864], ["Ga", 0.9494, 0.9493, 0.7054], ["O", 0.1588, 0.8408, 0.6329], ["Si", 0.9253, 0.4061, 0.8981], ["O", 0.2679, 0.7422, 0.9294], ["Ga", 0.583, 0.4566, 0.8163], ["O", 0.3838, 0.3079, 0.6892], ["O", 0.7123, 0.8733, 0.8244], ["Si", 0.2788, 0.3925, 0.7474], ["O", 0.1759, 0.4493, 0.6286], ["O", 0.6157, 0.3026, 0.636], ["O", 0.634, 0.0558, 0.9459], ["O", 0.094, 0.519, 0.9587], ["Si", 0.319, 0.534, 0.6459], ["O", 0.4994, 0.3196, 0.9112], ["O", 0.707, 0.8214, 0.6337], ["O", 0.5198, 0.0288, 0.6381], ["N", 0.4385, 0.5318, 0.7535], ["Ga", 0.8763, 0.6438, 0.9022], ["O", 0.5367, 0.2984, 0.729], ["N", 0.4074, 0.7216, 0.8031], ["O", 0.1758, 0.2203, 0.9179], ["Ga", 0.9817, 0.1163, 0.6525], ["O", 0.6857, 0.0366, 0.7895], ["Si", 0.8649, 0.911, 0.8999], ["O", 0.2756, 0.2451, 0.7501], ["Si", 0.978, 0.8399, 0.9495], ["O", 0.0858, 0.7738, 0.7201], ["Si", 0.3802, 0.686, 0.9305], ["O", 0.1526, 0.2935, 0.9645], ["Si", 0.7232, 0.2309, 0.9459], ["Si", 0.1924, 0.0745, 0.7488], ["Ga", 0.4442, 0.8596, 0.6643], ["Ga", 0.7369, 0.058, 0.6966], ["O", 0.5131, 0.3676, 0.8517], ["Si", 0.6369, 0.0984, 0.8644], ["Si", 0.7783, 0.7837, 0.8088], ["O", 0.8277, 0.7523, 0.9664], ["O", 0.6909, 0.7234, 0.7777], ["Si", 0.6804, 0.9988, 0.8226], ["N", 0.9892, 0.9609, 0.6365], ["N", 0.8373, 0.79, 0.6842], ["O", 0.6973, 0.6177, 0.729], ["O", 0.838, 0.6752, 0.6326], ["N", 0.9482, 0.8851, 0.8079], ["N", 0.7123, 0.6324, 0.8281], ["N", 0.931, 0.1041, 0.6933], ["Si", 0.4981, 0.3236, 0.9462], ["O", 0.2967, 0.8769, 0.807], ["O", 0.7306, 0.7941, 0.8843], ["Si", 0.1799, 0.1657, 0.9492], ["O", 0.7101, 0.5192, 0.8854], ["O", 0.7012, 0.0172, 0.7335], ["O", 0.5254, 0.4715, 0.9598], ["O", 0.4211, 0.4639, 0.6346], ["N", 0.7771, 0.159, 0.8406], ["O", 0.0395, 0.3882, 0.8214], ["Si", 0.3104, 0.5249, 0.8746], ["Si", 0.8948, 0.3204, 0.6567], ["N", 0.5341, 0.9565, 0.8435], ["N", 0.313, 0.5332, 0.9119], ["Si", 0.2571, 0.2765, 0.8317], ["O", 0.476, 0.1781, 0.7875], ["O", 0.6078, 0.9055, 0.6784], ["N", 0.6872, 0.2303, 0.7548], ["O", 0.8307, 0.5314, 0.6938], ["O", 0.526, 0.8101, 0.9189], ["N", 0.3388, 0.1938, 0.959], ["N", 0.74, 0.2356, 0.6794], ["O", 0.5986, 0.2169, 0.8729], ["O", 0.2773, 0.1177, 0.6344], ["O", 0.3052, 0.8453, 0.6862], ["Si", 0.6578, 0.9637, 0.9212], ["Ga", 0.7763, 0.5, 0.6531], ["O", 0.6765, 0.0478, 0.8928], ["Si", 0.6251, 0.0443, 0.7593], ["N", 0.6255, 0.2934, 0.96], ["Si", 0.8302, 0.8069, 0.6482], ["O", 0.3737, 0.6988, 0.6371], ["O", 0.8186, 0.3754, 0.8052], ["N", 0.6208, 0.4484, 0.7765], ["Ga", 0.6461, 0.6444, 0.8626], ["N", 0.9884, 0.5707, 0.9118], ["N", 0.9473, 0.8256, 0.9138], ["O", 0.4032, 0.6635, 0.9638]]}, "definitions": "The barrier for holes is the channel's valence edge less the insulator's, and that for electrons is the insulator's conduction edge less the channel's. By our own rule, the glass's valence edge passes over one filled level for every 20 anions, which in oxides usually puts it 0.2 to 0.7 eV under the highest, and with nitrogen can put it further. Its conduction edge passes over up to as many empty levels that are spread over fewer than ten atoms.", "run_times": ["r²SCAN and HSE06 on the channel's crystal (4 atoms): 11 s on 16 vCPUs (Intel Xeon).", "melt, quench and vibrations of the glass with PET-MAD, 6 runs (123 atoms): 2,145 to 3,449 s each on 4 vCPUs (AMD EPYC).", "r²SCAN relaxation of the glass in the DFT code, 6 runs (123 atoms): 153 to 529 s each on 16 vCPUs (AMD EPYC, Intel Xeon).", "levels of the glass in the DFT code, once with HSE06 and twice with dielectric-dependent PBE0, 6 runs (123 atoms): 252 to 461 s each on 16 vCPUs (AMD EPYC, Intel Xeon).", "melt and quench of the insulator on the channel with PET-MAD, 10 runs (306 atoms): 658 to 2,105 s each on 16 vCPUs (AMD EPYC, Intel Xeon).", "r²SCAN relaxation of the stack in the DFT code, 10 runs (396 atoms): 363 to 963 s each on 16 vCPUs (AMD EPYC, Intel Xeon)."]}